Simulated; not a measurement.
{"formula": "TiAu", "space_group": "P4/mmm", "property": "electron–phonon coupling and superconductivity", "method": {"name": "An attempt at harmonic phonons and their coupling to the electrons by linear response in r²SCAN, without spin–orbit coupling, and then at the isotropic Eliashberg equations, with an assumed μ* of 0.13, the conventional value (arXiv:cond-mat/9604124), which we take at the phonons' root mean square energy", "program": "dft", "known_error": "In our tests on 39 superconductors it gave 0.3 to 5.5 times the measured transition temperature, and typically 1.3 times, on 20 its λ was typically 1.5 times the value inferred from experiment, and a few metals that hardly superconduct, or don't, got transitions of up to 12 K."}, "notes": ["Spin fluctuations are left out, and if they are strong here they would lower the transition, or remove it. Spin–orbit coupling is left out, which may matter with Au.", "The remaining notes are on the crystal's structure and ground state.", "r²SCAN can give a metal moments that are too large, or that the real one lacks, and can choose the wrong order."], "caution": "Some of these results are doubtful; see the notes after them.", "structure": {"cell": {"a": 2.93, "c": 3.938}, "sites": [["Ti", "1a", 0, 0, 0], ["Au", "1d", 0.5, 0.5, 0.5]], "relaxed_in": "r²SCAN", "starting_structure": "a calculated one from the Materials Project"}, "values": {"electron_phonon_coupling_lambda": null, "superconducting_temperature_K": null}, "ground_state": {"method": "r²SCAN", "program": "dft", "energy_above_hull_meV_per_atom": 47, "magnetic_order": "antiferromagnetic"}, "notes_on_the_results": {"notes": ["No value is given. The ground state has moments, which a run in PBEsol didn't keep, and this calculation is of the crystal without them.", "The run's numbers follow all the same. They may be far off.", "The DFT code relaxed the crystal again in r²SCAN, where its volume is 1.3% smaller. Linear response gave its harmonic phonons and their coupling to the electrons, on a mesh that stands for a supercell 20 Å wide. The electrons' smearing of 0.4 eV, with which the phonons were calculated, can hide a weak charge-density wave. For the sums over the Fermi surface, the phonons and their coupling were interpolated onto a much denser mesh.", "Coupling: λ = 0.80, with 1.32 states per eV per atom at r²SCAN's Fermi level. The density of states is averaged over much less than 0.1 eV, and a mean over that range differs from it. The phonons that couple have a logarithmic mean of 10.6 meV and a root mean square of 15.9 meV, so λ⟨ω²⟩ = 202 meV². That product goes inversely as the mass of the atoms that move, so it weighs light atoms most, and compares the strength of scattering only between crystals of like masses. The highest phonon is 31.4 meV.", "Phonons under 11.6 meV give half of λ. By wavevector, the 35% of the zone that couples most strongly gives half. The three lowest of the 6 branches give 59%. By the atoms that move, Ti gives 0.36 and Au gives 0.45.", "Transition: the isotropic Eliashberg equations give 4.2 K with an assumed repulsion of μ* = 0.13 at the phonons' root mean square energy, 5.6 K with 0.10 and 3.1 K with 0.16. McMillan's formula gives 4.7 K, and Allen and Dynes's 4.9 K.", "The anisotropic equations, which let the gap vary over the Fermi surface as it can in a clean crystal, and follow the density of states away from the Fermi level, give 4.7 K. At a quarter of that temperature, the middle 90% of the states at the Fermi level have gaps of 0.55 to 0.91 meV, a spread of 49% of their mean.", "The coupling makes the electrons 1 + λ = 1.80 times as heavy, and with that their heat capacity over the temperature is γ = 11.25 mJ/(mol K²) per formula unit. The bands alone give a plasma energy of E = 6.6 eV and a Fermi speed of v = 0.46 × 10⁶ m/s, in the mean over directions. Without defects, the London penetration depth is then ħc√(1 + λ)/E = 40 nm. Mitrović's fit gives a superconducting gap of Δ = 0.672 meV for the isotropic transition, and so a coherence length of ħv/(πΔ(1 + λ)) = 79.3 nm.", "With an eighth of the points on the mesh for the Fermi surface, λ comes out within 1%, and the transition within 0.1 K. The full mesh's density of states is within 3% of the converged one. There were 4 runs, in which the phonons' mesh, the k-points and the Fermi surface's mesh stood for supercells of the following widths. At 12, 35 and 116 Å, some phonons came out imaginary between the calculated wavevectors. At 14, 42 and 112 Å, the same happened. At 17, 34 and 114 Å, the softest phonons depended much on their interpolation, and λ was 0.78. The run at 20, 40 and 119 Å gave this result. Since another run had very soft or imaginary phonons, the crystal may be nearly unstable, and the result is rougher than usual. Plainly interpolated, some phonons would be imaginary, and only their correction on a finer mesh of k-points makes them real, so λ is rougher than usual.", "The remaining notes are on the crystal's structure and ground state.", "The crystal's relaxation began in space group Pm-3m with 2 atoms in the primitive cell, and didn't keep that symmetry.", "The crystal lies 47 meV per atom above another structure of this formula, one from the Materials Project in space group Pmma.", "Against the structure on which the magnetic orders were first compared, the lowest one's relaxation strains the crystal by up to 19.0%."]}, "run_times": {"this_property": ["r²SCAN single point (2 atoms, 256 k-points): 5 s on 4 vCPUs (Intel Xeon).", "r²SCAN relaxation, 2 runs (2 atoms): 16 s (2,592 k-points, 5 steps) and 25 s (6,144 k-points, 6 steps) on 4 vCPUs (Intel Xeon).", "r²SCAN DFPT electron–phonon coupling with its ground state, Boltzmann resistivity and Eliashberg equations, completed despite an imaginary phonon, 2 runs (2 atoms): 4.2 min (1,296 k-points, 48-point q-mesh, 48,000-point fine k- and q-mesh) and 9.9 min (1,728 k-points, 64-point q-mesh, 32,768-point fine k- and q-mesh) on 16 vCPUs (Intel Xeon).", "r²SCAN DFPT electron–phonon coupling with its ground state, Boltzmann resistivity and Eliashberg equations (2 atoms, 864 k-points, 108-point q-mesh, 32,000-point fine k- and q-mesh): 10 min on 16 vCPUs (Intel Xeon).", "r²SCAN DFPT electron–phonon coupling with its ground state, Boltzmann resistivity and Eliashberg equations (2 atoms, 1,960 k-points, 245-point q-mesh, 52,920-point fine k- and q-mesh): 11 min on 60 vCPUs (Intel Xeon).", "Together these used 17 vCPU-hours."]}}